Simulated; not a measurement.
{"formula": "RbIF2", "space_group": "R-3m", "property": "band gap", "method": {"name": "HSE06, without phonons or spin–orbit coupling, but for the values that name the coupling", "program": "dft", "known_error": "In our tests on 150 semiconductors to which it gave 1 to 4 eV, HSE06 missed the measured gap by 0.3 eV on average, and was up to about 1 eV too narrow in ionic ones."}, "notes": ["The change that spin–orbit coupling makes to the gap is from HSE06 made self-consistent with it.", "In our tests on 16 gaps under 4 eV, HSE06 with the coupling was 0.2 eV narrower than measured on average, and it can be 1 eV narrower in an ionic crystal.", "Coordinates of k are in the reciprocal axes of the conventional cell."], "structure": {"cell": {"a": 4.668, "c": 18.312}, "sites": [["Rb", "3a", 0, 0, 0], ["I", "3b", 0, 0, 0.5], ["F", "6c", 0, 0, 0.3849]], "relaxed_in": "r²SCAN", "starting_structure": "a calculated one from the Open Quantum Materials Database"}, "values": {"band_gap_eV": 3.49, "gap_type": "indirect", "valence_top_at": "Γ", "conduction_bottom_at": "zone-boundary point k = (0, 0, 1.5)", "least_direct_gap_eV": 3.53, "least_direct_gap_at": "zone-boundary point k = (0, 0, 1.5)", "band_gap_with_spin_orbit_eV": 3.19, "least_direct_gap_with_spin_orbit_eV": 3.23}, "ground_state": {"method": "r²SCAN", "program": "dft", "energy_above_hull_meV_per_atom": 25, "band_gap_eV": 2.55, "band_gap_with_spin_orbit_eV": 2.28, "magnetic_order": "none"}, "run_times": {"this_property": ["HSE06 single point with band energies, 2 runs (4 atoms): 4 s (36 k-points, bands at 1 k-point) and 10 s (108 k-points, bands at 2 k-points) on 16 vCPUs (Intel Xeon).", "HSE06+SOC single point with band energies (4 atoms, 36 k-points, bands at 1 k-point): 13 s on 16 vCPUs (Intel Xeon).", "Together these used 7.2 vCPU-minutes."]}}